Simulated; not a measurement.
{"material": "amorphous Pr₀.₉Sc₀.₁O₁.₅ on GaN", "family": "amorphous insulators on GaN and silicon carbide", "design": {"channel": "GaN", "host": "Pr", "guest": "Sc", "share": 0.1, "nitrogen": 0}, "what": "one periodic stack of amorphous Pr₀.₉Sc₀.₁O₁.₅ and GaN(0001), with two interfaces", "formula": "Ga120Pr36Sc4H18N120O69", "method": "Quenched from the melt with the learned potential PET-MAD, and partly relaxed in r²SCAN (our DFT code) with the channel's inner planes held. The barriers use this stack's line-up, HSE06 edges for the channel, and dielectric-dependent PBE0 edges for the vibrating glass. The channel is two mirrored halves, whose backs are capped with hydrogen and face each other across a gap.", "check_against_measurements": {"summary": "Barriers for holes were compared with 18 photoemission values from three groups, mostly of simple oxides on GaN. A change of insulator within one group's values was 0.63 eV off, against 1.03 eV for predicting no change, but among the metal oxides alone it was hardly better than predicting no change. Barriers for electrons failed the same check (1.6 eV off, no better than no change), and oxynitrides, the interface's own dipole and the other properties are unchecked.", "properties": {"barrier for holes": {"bar": "missed, with an error in a change of 0.63 eV, where 0.5 was allowed and predicting no change gives 1.03", "least_change_taken_as_resolved": "0.65 eV"}}, "failed": {"barrier for electrons": "an error in a change of 1.63 eV, against a bar of 0.50 and 1.60 for predicting no change"}}, "known_limit": "Against 12 measured cases on GaN and SiC, ten of this method's conduction edges were within about 0.8 eV, as often high as low. MgO's was about 3 eV too low, and that of an oxide of Al and Ti 1.5 eV too high. So a change in the barrier for electrons between insulators was no better than predicting none. Where our DFT code holds a lanthanide's 4f shell in the core, it uses pslibrary's PAW files with an added f projector. That projector was set by agreement with VASP, so a repeat in VASP isn't wholly independent.", "caveats": ["The learned potential treated Pr as La. DFT has Pr with its 4f shell in the core, so the edges leave out any 4f levels.", "By our own rule, a cell is partly crystallised if its cations' strongest Bragg peak is over half a perfect crystal's. Glassy ones have 0.15 to 0.4 of it, and some lie between.", "The hybrid's gaps of these glasses can miss those of real films by about 2 eV either way. Silica's is 9.9 eV against a measured 8.9 (Afanas'ev and Stesmans, 2000), and MgO's barriers on GaN are 2.3 eV for holes and 0.1 for electrons, against a measured 1.2 and 2.8 (Supardan and colleagues, 2019)."], "quench_ps": 13.8, "partly_crystallised": false, "strongest_bragg_peak_of_the_cations": 0.272, "barriers_ev": {"electrons": 1.397, "holes": 0.404}, "r2scan_gap_at_one_k_point_ev": 2.261, "largest_force_left_ev_angstrom": 0.679, "structure_from_learned_potential": {"lattice_angstrom": [[9.567, 5.524, 0.0], [-9.567, 5.524, 0.0], [0.0, 0.0, 47.99]], "sites_fractional": [["Ga", 0.9933, 0.4951, 0.5852], ["Ga", 0.1642, 0.8393, 0.5822], ["Ga", 0.9976, 0.0024, 0.5832], ["Ga", 0.1626, 0.3325, 0.5859], ["Ga", 0.3368, 0.6655, 0.5839], ["Ga", 0.3242, 0.166, 0.5881], ["Ga", 0.5077, 0.5003, 0.5849], ["Ga", 0.6656, 0.837, 0.5859], ["Ga", 0.4924, 0.0001, 0.5856], ["Ga", 0.6608, 0.3259, 0.5743], ["Ga", 0.8347, 0.6732, 0.5832], ["Ga", 0.832, 0.1695, 0.5852], ["N", 0.1636, 0.6646, 0.5725], ["N", 0.3315, 0.0064, 0.5712], ["N", 0.1655, 0.1697, 0.5712], ["N", 0.3361, 0.497, 0.5724], ["N", 0.4982, 0.8357, 0.5718], ["N", 0.4935, 0.3279, 0.5713], ["N", 0.6661, 0.6702, 0.5712], ["N", 0.8299, 0.0028, 0.5712], ["N", 0.662, 0.1603, 0.5699], ["N", 0.8288, 0.4983, 0.5713], ["N", 0.998, 0.8358, 0.5696], ["N", 0.9989, 0.335, 0.5713], ["Ga", 0.1667, 0.6664, 0.5309], ["Ga", 0.334, 0.0021, 0.5307], ["Ga", 0.1669, 0.1672, 0.5308], ["Ga", 0.3331, 0.499, 0.531], ["Ga", 0.5003, 0.8338, 0.5309], ["Ga", 0.4955, 0.3322, 0.5296], ["Ga", 0.6662, 0.6677, 0.5306], ["Ga", 0.8327, 0.0, 0.5307], ["Ga", 0.6663, 0.1626, 0.5291], ["Ga", 0.8356, 0.5023, 0.5294], ["Ga", 0.0001, 0.8344, 0.5296], ["Ga", 0.0003, 0.3332, 0.5307], ["N", 0.0, 0.5, 0.5172], ["N", 0.1667, 0.8333, 0.5172], ["N", 0.0, 0.0, 0.5172], ["N", 0.1667, 0.3333, 0.5172], ["N", 0.3333, 0.6667, 0.5172], ["N", 0.3333, 0.1667, 0.5172], ["N", 0.5, 0.5, 0.5172], ["N", 0.6667, 0.8333, 0.5172], ["N", 0.5, 0.0, 0.5172], ["N", 0.6667, 0.3333, 0.5172], ["N", 0.8333, 0.6667, 0.5172], ["N", 0.8333, 0.1667, 0.5172], ["Ga", 0.0, 0.5, 0.4764], ["Ga", 0.1667, 0.8333, 0.4764], ["Ga", 0.0, 0.0, 0.4764], ["Ga", 0.1667, 0.3333, 0.4764], ["Ga", 0.3333, 0.6667, 0.4764], ["Ga", 0.3333, 0.1667, 0.4764], ["Ga", 0.5, 0.5, 0.4764], ["Ga", 0.6667, 0.8333, 0.4764], ["Ga", 0.5, 0.0, 0.4764], ["Ga", 0.6667, 0.3333, 0.4764], ["Ga", 0.8333, 0.6667, 0.4764], ["Ga", 0.8333, 0.1667, 0.4764], ["N", 0.1667, 0.6667, 0.4631], ["N", 0.3333, 1.0, 0.4631], ["N", 0.1667, 0.1667, 0.4631], ["N", 0.3333, 0.5, 0.4631], ["N", 0.5, 0.8333, 0.4631], ["N", 0.5, 0.3333, 0.4631], ["N", 0.6667, 0.6667, 0.4631], ["N", 0.8333, 1.0, 0.4631], ["N", 0.6667, 0.1667, 0.4631], ["N", 0.8333, 0.5, 0.4631], ["N", 0.0, 0.8333, 0.4631], ["N", 1.0, 0.3333, 0.4631], ["Ga", 0.1667, 0.6667, 0.4223], ["Ga", 0.3333, 1.0, 0.4223], ["Ga", 0.1667, 0.1667, 0.4223], ["Ga", 0.3333, 0.5, 0.4223], ["Ga", 0.5, 0.8333, 0.4223], ["Ga", 0.5, 0.3333, 0.4223], ["Ga", 0.6667, 0.6667, 0.4223], ["Ga", 0.8333, 1.0, 0.4223], ["Ga", 0.6667, 0.1667, 0.4223], ["Ga", 0.8333, 0.5, 0.4223], ["Ga", 0.0, 0.8333, 0.4223], ["Ga", 1.0, 0.3333, 0.4223], ["N", 0.0, 0.5, 0.409], ["N", 0.1667, 0.8333, 0.409], ["N", 0.0, 0.0, 0.409], ["N", 0.1667, 0.3333, 0.409], ["N", 0.3333, 0.6667, 0.409], ["N", 0.3333, 0.1667, 0.409], ["N", 0.5, 0.5, 0.409], ["N", 0.6667, 0.8333, 0.409], ["N", 0.5, 0.0, 0.409], ["N", 0.6667, 0.3333, 0.409], ["N", 0.8333, 0.6667, 0.409], ["N", 0.8333, 0.1667, 0.409], ["Ga", 0.0, 0.5, 0.3682], ["Ga", 0.1667, 0.8333, 0.3682], ["Ga", 0.0, 0.0, 0.3682], ["Ga", 0.1667, 0.3333, 0.3682], ["Ga", 0.3333, 0.6667, 0.3682], ["Ga", 0.3333, 0.1667, 0.3682], ["Ga", 0.5, 0.5, 0.3682], ["Ga", 0.6667, 0.8333, 0.3682], ["Ga", 0.5, 0.0, 0.3682], ["Ga", 0.6667, 0.3333, 0.3682], ["Ga", 0.8333, 0.6667, 0.3682], ["Ga", 0.8333, 0.1667, 0.3682], ["N", 0.1667, 0.6667, 0.3548], ["N", 0.3333, 1.0, 0.3548], ["N", 0.1667, 0.1667, 0.3548], ["N", 0.3333, 0.5, 0.3548], ["N", 0.5, 0.8333, 0.3548], ["N", 0.5, 0.3333, 0.3548], ["N", 0.6667, 0.6667, 0.3548], ["N", 0.8333, 1.0, 0.3548], ["N", 0.6667, 0.1667, 0.3548], ["N", 0.8333, 0.5, 0.3548], ["N", 0.0, 0.8333, 0.3548], ["N", 1.0, 0.3333, 0.3548], ["H", 0.3333, 1.0, 0.3336], ["H", 0.1667, 0.1667, 0.3336], ["H", 0.3333, 0.5, 0.3336], ["H", 0.5, 0.8333, 0.3336], ["H", 0.6667, 0.6667, 0.3336], ["H", 0.6667, 0.1667, 0.3336], ["H", 0.8333, 0.5, 0.3336], ["H", 0.0, 0.8333, 0.3336], ["H", 1.0, 0.3333, 0.3336], ["Ga", 0.0079, 0.5034, 0.9981], ["Ga", 0.1678, 0.8329, 0.0091], ["Ga", 0.0031, 0.9978, 0.9973], ["Ga", 0.1682, 0.3337, 0.999], ["Ga", 0.3389, 0.6696, 0.0109], ["Ga", 0.3369, 0.1748, 0.0008], ["Ga", 0.5146, 0.4985, 0.0004], ["Ga", 0.667, 0.8301, 0.9975], ["Ga", 0.493, 0.9958, 0.0003], ["Ga", 0.6682, 0.3281, 0.9989], ["Ga", 0.8369, 0.6607, 0.9995], ["Ga", 0.8299, 0.1589, 0.9962], ["N", 0.17, 0.6667, 0.0155], ["N", 0.3316, 0.0035, 0.0148], ["N", 0.166, 0.1672, 0.013], ["N", 0.3403, 0.5007, 0.0129], ["N", 0.5059, 0.8363, 0.0146], ["N", 0.5063, 0.3324, 0.0145], ["N", 0.6741, 0.6694, 0.0132], ["N", 0.8348, 0.9954, 0.0115], ["N", 0.6649, 0.1597, 0.0122], ["N", 0.837, 0.495, 0.0131], ["N", 0.9997, 0.8311, 0.0134], ["N", 0.9987, 0.3312, 0.0114], ["Ga", 0.1641, 0.6644, 0.0568], ["Ga", 0.3356, 0.003, 0.0556], ["Ga", 0.1658, 0.166, 0.0537], ["Ga", 0.334, 0.4961, 0.055], ["Ga", 0.5048, 0.8373, 0.0555], ["Ga", 0.5017, 0.3333, 0.0546], ["Ga", 0.6679, 0.6678, 0.0538], ["Ga", 0.8337, 1.0, 0.0527], ["Ga", 0.6681, 0.167, 0.0533], ["Ga", 0.8332, 0.4989, 0.0536], ["Ga", 0.9968, 0.8335, 0.0548], ["Ga", 0.9987, 0.3321, 0.0528], ["N", 0.0, 0.5, 0.0675], ["N", 0.1667, 0.8333, 0.0675], ["N", 0.0, 0.0, 0.0675], ["N", 0.1667, 0.3333, 0.0675], ["N", 0.3333, 0.6667, 0.0675], ["N", 0.3333, 0.1667, 0.0675], ["N", 0.5, 0.5, 0.0675], ["N", 0.6667, 0.8333, 0.0675], ["N", 0.5, 0.0, 0.0675], ["N", 0.6667, 0.3333, 0.0675], ["N", 0.8333, 0.6667, 0.0675], ["N", 0.8333, 0.1667, 0.0675], ["Ga", 0.0, 0.5, 0.1082], ["Ga", 0.1667, 0.8333, 0.1082], ["Ga", 0.0, 0.0, 0.1082], ["Ga", 0.1667, 0.3333, 0.1082], ["Ga", 0.3333, 0.6667, 0.1082], ["Ga", 0.3333, 0.1667, 0.1082], ["Ga", 0.5, 0.5, 0.1082], ["Ga", 0.6667, 0.8333, 0.1082], ["Ga", 0.5, 0.0, 0.1082], ["Ga", 0.6667, 0.3333, 0.1082], ["Ga", 0.8333, 0.6667, 0.1082], ["Ga", 0.8333, 0.1667, 0.1082], ["N", 0.1667, 0.6667, 0.1216], ["N", 0.3333, 1.0, 0.1216], ["N", 0.1667, 0.1667, 0.1216], ["N", 0.3333, 0.5, 0.1216], ["N", 0.5, 0.8333, 0.1216], ["N", 0.5, 0.3333, 0.1216], ["N", 0.6667, 0.6667, 0.1216], ["N", 0.8333, 1.0, 0.1216], ["N", 0.6667, 0.1667, 0.1216], ["N", 0.8333, 0.5, 0.1216], ["N", 0.0, 0.8333, 0.1216], ["N", 1.0, 0.3333, 0.1216], ["Ga", 0.1667, 0.6667, 0.1624], ["Ga", 0.3333, 1.0, 0.1624], ["Ga", 0.1667, 0.1667, 0.1624], ["Ga", 0.3333, 0.5, 0.1624], ["Ga", 0.5, 0.8333, 0.1624], ["Ga", 0.5, 0.3333, 0.1624], ["Ga", 0.6667, 0.6667, 0.1624], ["Ga", 0.8333, 1.0, 0.1624], ["Ga", 0.6667, 0.1667, 0.1624], ["Ga", 0.8333, 0.5, 0.1624], ["Ga", 0.0, 0.8333, 0.1624], ["Ga", 1.0, 0.3333, 0.1624], ["N", 0.0, 0.5, 0.1757], ["N", 0.1667, 0.8333, 0.1757], ["N", 0.0, 0.0, 0.1757], ["N", 0.1667, 0.3333, 0.1757], ["N", 0.3333, 0.6667, 0.1757], ["N", 0.3333, 0.1667, 0.1757], ["N", 0.5, 0.5, 0.1757], ["N", 0.6667, 0.8333, 0.1757], ["N", 0.5, 0.0, 0.1757], ["N", 0.6667, 0.3333, 0.1757], ["N", 0.8333, 0.6667, 0.1757], ["N", 0.8333, 0.1667, 0.1757], ["Ga", 0.0, 0.5, 0.2165], ["Ga", 0.1667, 0.8333, 0.2165], ["Ga", 0.0, 0.0, 0.2165], ["Ga", 0.1667, 0.3333, 0.2165], ["Ga", 0.3333, 0.6667, 0.2165], ["Ga", 0.3333, 0.1667, 0.2165], ["Ga", 0.5, 0.5, 0.2165], ["Ga", 0.6667, 0.8333, 0.2165], ["Ga", 0.5, 0.0, 0.2165], ["Ga", 0.6667, 0.3333, 0.2165], ["Ga", 0.8333, 0.6667, 0.2165], ["Ga", 0.8333, 0.1667, 0.2165], ["N", 0.1667, 0.6667, 0.2298], ["N", 0.3333, 1.0, 0.2298], ["N", 0.1667, 0.1667, 0.2298], ["N", 0.3333, 0.5, 0.2298], ["N", 0.5, 0.8333, 0.2298], ["N", 0.5, 0.3333, 0.2298], ["N", 0.6667, 0.6667, 0.2298], ["N", 0.8333, 1.0, 0.2298], ["N", 0.6667, 0.1667, 0.2298], ["N", 0.8333, 0.5, 0.2298], ["N", 0.0, 0.8333, 0.2298], ["N", 1.0, 0.3333, 0.2298], ["H", 0.3333, 1.0, 0.2511], ["H", 0.1667, 0.1667, 0.2511], ["H", 0.3333, 0.5, 0.2511], ["H", 0.5, 0.8333, 0.2511], ["H", 0.6667, 0.6667, 0.2511], ["H", 0.6667, 0.1667, 0.2511], ["H", 0.8333, 0.5, 0.2511], ["H", 0.0, 0.8333, 0.2511], ["H", 1.0, 0.3333, 0.2511], ["Sc", 0.1691, 0.6769, 0.6328], ["Pr", 0.0974, 0.2522, 0.791], ["O", 0.2856, 0.416, 0.8193], ["O", 0.906, 0.8301, 0.73], ["O", 0.3983, 0.2191, 0.7294], ["O", 0.9956, 0.0026, 0.6209], ["Pr", 0.0021, 0.6746, 0.7018], ["O", 0.8743, 0.2032, 0.7807], ["O", 0.4633, 0.0866, 0.9112], ["O", 0.823, 0.7878, 0.8832], ["Pr", 0.4885, 0.3076, 0.7772], ["O", 0.8443, 0.6712, 0.621], ["O", 0.1726, 0.8448, 0.6203], ["Pr", 0.1326, 0.628, 0.9049], ["O", 0.4971, 0.5566, 0.91], ["Sc", 0.8501, 0.4734, 0.9431], ["O", 0.6837, 0.8446, 0.6919], ["O", 0.6903, 0.4779, 0.8071], ["O", 0.6033, 0.6746, 0.8422], ["Pr", 0.4103, 0.7847, 0.7032], ["Pr", 0.3717, 0.4944, 0.6484], ["O", 0.9865, 0.5344, 0.7902], ["Pr", 0.4692, 0.0278, 0.8587], ["Pr", 0.4901, 0.6244, 0.7988], ["Pr", 0.8591, 0.2811, 0.8777], ["O", 0.2142, 0.8121, 0.7262], ["O", 0.7337, 0.2922, 0.6706], ["Pr", 0.8934, 0.0317, 0.7124], ["O", 0.7086, 0.8449, 0.7932], ["O", 0.8479, 0.6472, 0.9618], ["O", 0.4882, 0.0094, 0.6863], ["O", 0.9859, 0.3202, 0.8354], ["O", 0.3287, 0.6517, 0.6228], ["Pr", 0.1411, 0.5698, 0.8348], ["O", 0.7702, 0.6065, 0.6776], ["O", 0.6664, 0.2803, 0.8567], ["O", 0.6084, 0.0635, 0.8162], ["O", 0.1897, 0.3605, 0.9611], ["Pr", 0.2837, 0.3793, 0.7236], ["O", 0.7368, 0.504, 0.9116], ["O", 0.9551, 0.5391, 0.8638], ["O", 0.2124, 0.1426, 0.9058], ["O", 0.3551, 0.1889, 0.9631], ["Pr", 0.5035, 0.3283, 0.9276], ["Pr", 0.6629, 0.027, 0.6507], ["O", 0.2551, 0.017, 0.8455], ["Pr", 0.3825, 0.5798, 0.9481], ["O", 0.2055, 0.4814, 0.8781], ["Pr", 0.667, 0.6518, 0.7173], ["Pr", 0.8418, 0.8328, 0.6507], ["O", 0.2849, 0.7589, 0.865], ["O", 0.0166, 0.472, 0.7014], ["O", 0.2137, 0.7413, 0.6705], ["Pr", 0.0644, 0.9391, 0.8784], ["Pr", 0.8744, 0.6697, 0.7825], ["O", 0.091, 0.8106, 0.9106], ["Pr", 0.9232, 0.378, 0.7457], ["Pr", 0.2521, 0.9824, 0.9402], ["O", 0.9139, 0.104, 0.6662], ["Pr", 0.9763, 0.3379, 0.6602], ["O", 0.9685, 0.1378, 0.8855], ["Pr", 0.7272, 0.4549, 0.6405], ["Pr", 0.6073, 0.213, 0.7124], ["O", 0.1516, 0.331, 0.6245], ["Pr", 0.1789, 0.006, 0.7412], ["Pr", 0.2248, 0.701, 0.7677], ["O", 0.8132, 0.2024, 0.6216], ["O", 0.3448, 0.7103, 0.8065], ["Sc", 0.1185, 0.1483, 0.6488], ["O", 0.0258, 0.9927, 0.9594], ["O", 0.9826, 0.5045, 0.6249], ["O", 0.4873, 0.0189, 0.6235], ["O", 0.2001, 0.3159, 0.6776], ["O", 0.8165, 0.1254, 0.9583], ["O", 0.5298, 0.5006, 0.9625], ["Pr", 0.0297, 0.1779, 0.9342], ["O", 0.1168, 0.8446, 0.7799], ["O", 0.614, 0.9422, 0.8791], ["Pr", 0.7441, 0.711, 0.9299], ["O", 0.7637, 0.1387, 0.7247], ["O", 0.3019, 0.1719, 0.6268], ["O", 0.5067, 0.5057, 0.7552], ["O", 0.6199, 0.7999, 0.9599], ["Pr", 0.5877, 0.9827, 0.9315], ["Pr", 0.1818, 0.2787, 0.8617], ["O", 0.1708, 0.4599, 0.7556], ["O", 0.091, 0.1655, 0.7401], ["O", 0.6757, 0.3245, 0.9604], ["O", 0.0414, 0.0819, 0.8275], ["O", 0.3793, 0.7434, 0.9201], ["O", 0.0994, 0.9884, 0.6756], ["O", 0.9401, 0.3921, 0.917], ["O", 0.5384, 0.4826, 0.6226], ["O", 0.4274, 0.9463, 0.9649], ["O", 0.6417, 0.239, 0.7637], ["Pr", 0.4543, 0.6932, 0.8763], ["O", 0.2482, 0.1346, 0.7847], ["Pr", 0.7615, 0.5685, 0.8595], ["Pr", 0.7757, 0.308, 0.8122], ["Pr", 0.7891, 0.9084, 0.8392], ["O", 0.4357, 0.5762, 0.6953], ["O", 0.9355, 0.7952, 0.8281], ["O", 0.8433, 0.5435, 0.7377], ["Sc", 0.1348, 0.9734, 0.813], ["Pr", 0.6484, 0.0032, 0.7731], ["Pr", 0.3054, 0.9976, 0.6555], ["O", 0.6702, 0.8466, 0.6243], ["O", 0.4617, 0.8009, 0.7488], ["O", 0.0448, 0.5579, 0.9618]]}, "structure_after_r2scan": {"lattice_angstrom": [[9.567, 5.524, 0.0], [-9.567, 5.524, 0.0], [0.0, 0.0, 47.99]], "sites_fractional": [["Ga", 0.9923, 0.4959, 0.5859], ["Ga", 0.1647, 0.8402, 0.5827], ["Ga", 0.9982, 0.0041, 0.5839], ["Ga", 0.1627, 0.3341, 0.5866], ["Ga", 0.3354, 0.6663, 0.5846], ["Ga", 0.3245, 0.167, 0.5888], ["Ga", 0.5078, 0.5012, 0.586], ["Ga", 0.6656, 0.8388, 0.5868], ["Ga", 0.4925, 0.0005, 0.5862], ["Ga", 0.6615, 0.3269, 0.5758], ["Ga", 0.8352, 0.6761, 0.5841], ["Ga", 0.8318, 0.1701, 0.586], ["N", 0.1629, 0.6653, 0.5726], ["N", 0.3318, 0.0073, 0.5714], ["N", 0.1664, 0.1716, 0.5715], ["N", 0.3366, 0.4987, 0.5728], ["N", 0.4976, 0.8358, 0.5721], ["N", 0.4943, 0.3294, 0.5718], ["N", 0.6657, 0.6714, 0.5717], ["N", 0.8301, 0.0037, 0.5714], ["N", 0.662, 0.1612, 0.5702], ["N", 0.8288, 0.5004, 0.5717], ["N", 0.999, 0.8377, 0.5699], ["N", 0.9987, 0.3362, 0.5716], ["Ga", 0.1665, 0.6664, 0.5312], ["Ga", 0.334, 0.0023, 0.5311], ["Ga", 0.167, 0.1676, 0.5312], ["Ga", 0.3333, 0.4992, 0.5315], ["Ga", 0.5003, 0.834, 0.5313], ["Ga", 0.4957, 0.3323, 0.5303], ["Ga", 0.6661, 0.668, 0.5311], ["Ga", 0.8326, 0.0002, 0.5311], ["Ga", 0.6662, 0.163, 0.5297], ["Ga", 0.8353, 0.5023, 0.5299], ["Ga", 0.0002, 0.8347, 0.53], ["Ga", 0.0003, 0.3334, 0.5311], ["N", 0.0, 0.5, 0.5172], ["N", 0.1667, 0.8333, 0.5172], ["N", 0.0, 0.0, 0.5172], ["N", 0.1667, 0.3333, 0.5172], ["N", 0.3333, 0.6667, 0.5172], ["N", 0.3333, 0.1667, 0.5172], ["N", 0.5, 0.5, 0.5172], ["N", 0.6667, 0.8333, 0.5172], ["N", 0.5, 0.0, 0.5172], ["N", 0.6667, 0.3333, 0.5172], ["N", 0.8333, 0.6667, 0.5172], ["N", 0.8333, 0.1667, 0.5172], ["Ga", 0.0, 0.5, 0.4764], ["Ga", 0.1667, 0.8333, 0.4764], ["Ga", 0.0, 0.0, 0.4764], ["Ga", 0.1667, 0.3333, 0.4764], ["Ga", 0.3333, 0.6667, 0.4764], ["Ga", 0.3333, 0.1667, 0.4764], ["Ga", 0.5, 0.5, 0.4764], ["Ga", 0.6667, 0.8333, 0.4764], ["Ga", 0.5, 0.0, 0.4764], ["Ga", 0.6667, 0.3333, 0.4764], ["Ga", 0.8333, 0.6667, 0.4764], ["Ga", 0.8333, 0.1667, 0.4764], ["N", 0.1667, 0.6667, 0.4631], ["N", 0.3333, 1.0, 0.4631], ["N", 0.1667, 0.1667, 0.4631], ["N", 0.3333, 0.5, 0.4631], ["N", 0.5, 0.8333, 0.4631], ["N", 0.5, 0.3333, 0.4631], ["N", 0.6667, 0.6667, 0.4631], ["N", 0.8333, 1.0, 0.4631], ["N", 0.6667, 0.1667, 0.4631], ["N", 0.8333, 0.5, 0.4631], ["N", 0.0, 0.8333, 0.4631], ["N", 1.0, 0.3333, 0.4631], ["Ga", 0.1667, 0.6667, 0.4223], ["Ga", 0.3333, 1.0, 0.4223], ["Ga", 0.1667, 0.1667, 0.4223], ["Ga", 0.3333, 0.5, 0.4223], ["Ga", 0.5, 0.8333, 0.4223], ["Ga", 0.5, 0.3333, 0.4223], ["Ga", 0.6667, 0.6667, 0.4223], ["Ga", 0.8333, 1.0, 0.4223], ["Ga", 0.6667, 0.1667, 0.4223], ["Ga", 0.8333, 0.5, 0.4223], ["Ga", 0.0, 0.8333, 0.4223], ["Ga", 1.0, 0.3333, 0.4223], ["N", 0.0, 0.5, 0.409], ["N", 0.1667, 0.8333, 0.409], ["N", 0.0, 0.0, 0.409], ["N", 0.1667, 0.3333, 0.409], ["N", 0.3333, 0.6667, 0.409], ["N", 0.3333, 0.1667, 0.409], ["N", 0.5, 0.5, 0.409], ["N", 0.6667, 0.8333, 0.409], ["N", 0.5, 0.0, 0.409], ["N", 0.6667, 0.3333, 0.409], ["N", 0.8333, 0.6667, 0.409], ["N", 0.8333, 0.1667, 0.409], ["Ga", 0.0, 0.5, 0.3682], ["Ga", 0.1667, 0.8333, 0.3682], ["Ga", 0.0, 0.0, 0.3682], ["Ga", 0.1667, 0.3333, 0.3682], ["Ga", 0.3333, 0.6667, 0.3682], ["Ga", 0.3333, 0.1667, 0.3682], ["Ga", 0.5, 0.5, 0.3682], ["Ga", 0.6667, 0.8333, 0.3682], ["Ga", 0.5, 0.0, 0.3682], ["Ga", 0.6667, 0.3333, 0.3682], ["Ga", 0.8333, 0.6667, 0.3682], ["Ga", 0.8333, 0.1667, 0.3682], ["N", 0.1667, 0.6667, 0.3548], ["N", 0.3333, 1.0, 0.3548], ["N", 0.1667, 0.1667, 0.3548], ["N", 0.3333, 0.5, 0.3548], ["N", 0.5, 0.8333, 0.3548], ["N", 0.5, 0.3333, 0.3548], ["N", 0.6667, 0.6667, 0.3548], ["N", 0.8333, 1.0, 0.3548], ["N", 0.6667, 0.1667, 0.3548], ["N", 0.8333, 0.5, 0.3548], ["N", 0.0, 0.8333, 0.3548], ["N", 1.0, 0.3333, 0.3548], ["H", 0.3333, 1.0, 0.3336], ["H", 0.1667, 0.1667, 0.3336], ["H", 0.3333, 0.5, 0.3336], ["H", 0.5, 0.8333, 0.3336], ["H", 0.6667, 0.6667, 0.3336], ["H", 0.6667, 0.1667, 0.3336], ["H", 0.8333, 0.5, 0.3336], ["H", 0.0, 0.8333, 0.3336], ["H", 1.0, 0.3333, 0.3336], ["Ga", 0.0099, 0.5053, 0.9994], ["Ga", 0.1712, 0.8329, 0.0056], ["Ga", 0.0032, 0.0013, 0.9968], ["Ga", 0.1675, 0.3338, 0.9975], ["Ga", 0.3395, 0.6713, 0.0082], ["Ga", 0.3377, 0.1749, 0.9998], ["Ga", 0.5181, 0.4992, 0.0001], ["Ga", 0.6673, 0.8294, 0.9963], ["Ga", 0.4876, 0.9952, 0.9986], ["Ga", 0.6694, 0.3296, 0.9992], ["Ga", 0.8381, 0.6645, 0.0], ["Ga", 0.8238, 0.1561, 0.9962], ["N", 0.1727, 0.6688, 0.016], ["N", 0.3307, 0.0045, 0.0147], ["N", 0.1674, 0.1696, 0.0126], ["N", 0.3414, 0.5017, 0.0115], ["N", 0.5065, 0.8377, 0.0134], ["N", 0.5069, 0.3327, 0.0145], ["N", 0.6742, 0.6708, 0.0135], ["N", 0.8337, 0.9955, 0.0114], ["N", 0.6612, 0.1586, 0.0121], ["N", 0.8379, 0.4971, 0.0135], ["N", 0.0043, 0.8351, 0.0128], ["N", 0.9973, 0.3296, 0.0111], ["Ga", 0.1653, 0.6658, 0.0563], ["Ga", 0.3346, 0.0024, 0.0548], ["Ga", 0.1662, 0.1664, 0.0531], ["Ga", 0.334, 0.497, 0.0541], ["Ga", 0.5044, 0.8372, 0.0544], ["Ga", 0.5014, 0.333, 0.0543], ["Ga", 0.6679, 0.6683, 0.0536], ["Ga", 0.8335, 0.9995, 0.0524], ["Ga", 0.6668, 0.166, 0.0529], ["Ga", 0.8332, 0.4991, 0.0536], ["Ga", 0.9989, 0.8342, 0.054], ["Ga", 0.9985, 0.3315, 0.0525], ["N", 0.0, 0.5, 0.0675], ["N", 0.1667, 0.8333, 0.0675], ["N", 0.0, 0.0, 0.0675], ["N", 0.1667, 0.3333, 0.0675], ["N", 0.3333, 0.6667, 0.0675], ["N", 0.3333, 0.1667, 0.0675], ["N", 0.5, 0.5, 0.0675], ["N", 0.6667, 0.8333, 0.0675], ["N", 0.5, 0.0, 0.0675], ["N", 0.6667, 0.3333, 0.0675], ["N", 0.8333, 0.6667, 0.0675], ["N", 0.8333, 0.1667, 0.0675], ["Ga", 0.0, 0.5, 0.1082], ["Ga", 0.1667, 0.8333, 0.1082], ["Ga", 0.0, 0.0, 0.1082], ["Ga", 0.1667, 0.3333, 0.1082], ["Ga", 0.3333, 0.6667, 0.1082], ["Ga", 0.3333, 0.1667, 0.1082], ["Ga", 0.5, 0.5, 0.1082], ["Ga", 0.6667, 0.8333, 0.1082], ["Ga", 0.5, 0.0, 0.1082], ["Ga", 0.6667, 0.3333, 0.1082], ["Ga", 0.8333, 0.6667, 0.1082], ["Ga", 0.8333, 0.1667, 0.1082], ["N", 0.1667, 0.6667, 0.1216], ["N", 0.3333, 1.0, 0.1216], ["N", 0.1667, 0.1667, 0.1216], ["N", 0.3333, 0.5, 0.1216], ["N", 0.5, 0.8333, 0.1216], ["N", 0.5, 0.3333, 0.1216], ["N", 0.6667, 0.6667, 0.1216], ["N", 0.8333, 1.0, 0.1216], ["N", 0.6667, 0.1667, 0.1216], ["N", 0.8333, 0.5, 0.1216], ["N", 0.0, 0.8333, 0.1216], ["N", 1.0, 0.3333, 0.1216], ["Ga", 0.1667, 0.6667, 0.1624], ["Ga", 0.3333, 1.0, 0.1624], ["Ga", 0.1667, 0.1667, 0.1624], ["Ga", 0.3333, 0.5, 0.1624], ["Ga", 0.5, 0.8333, 0.1624], ["Ga", 0.5, 0.3333, 0.1624], ["Ga", 0.6667, 0.6667, 0.1624], ["Ga", 0.8333, 1.0, 0.1624], ["Ga", 0.6667, 0.1667, 0.1624], ["Ga", 0.8333, 0.5, 0.1624], ["Ga", 0.0, 0.8333, 0.1624], ["Ga", 1.0, 0.3333, 0.1624], ["N", 0.0, 0.5, 0.1757], ["N", 0.1667, 0.8333, 0.1757], ["N", 0.0, 0.0, 0.1757], ["N", 0.1667, 0.3333, 0.1757], ["N", 0.3333, 0.6667, 0.1757], ["N", 0.3333, 0.1667, 0.1757], ["N", 0.5, 0.5, 0.1757], ["N", 0.6667, 0.8333, 0.1757], ["N", 0.5, 0.0, 0.1757], ["N", 0.6667, 0.3333, 0.1757], ["N", 0.8333, 0.6667, 0.1757], ["N", 0.8333, 0.1667, 0.1757], ["Ga", 0.0, 0.5, 0.2165], ["Ga", 0.1667, 0.8333, 0.2165], ["Ga", 0.0, 0.0, 0.2165], ["Ga", 0.1667, 0.3333, 0.2165], ["Ga", 0.3333, 0.6667, 0.2165], ["Ga", 0.3333, 0.1667, 0.2165], ["Ga", 0.5, 0.5, 0.2165], ["Ga", 0.6667, 0.8333, 0.2165], ["Ga", 0.5, 0.0, 0.2165], ["Ga", 0.6667, 0.3333, 0.2165], ["Ga", 0.8333, 0.6667, 0.2165], ["Ga", 0.8333, 0.1667, 0.2165], ["N", 0.1667, 0.6667, 0.2298], ["N", 0.3333, 1.0, 0.2298], ["N", 0.1667, 0.1667, 0.2298], ["N", 0.3333, 0.5, 0.2298], ["N", 0.5, 0.8333, 0.2298], ["N", 0.5, 0.3333, 0.2298], ["N", 0.6667, 0.6667, 0.2298], ["N", 0.8333, 1.0, 0.2298], ["N", 0.6667, 0.1667, 0.2298], ["N", 0.8333, 0.5, 0.2298], ["N", 0.0, 0.8333, 0.2298], ["N", 1.0, 0.3333, 0.2298], ["H", 0.3333, 1.0, 0.2511], ["H", 0.1667, 0.1667, 0.2511], ["H", 0.3333, 0.5, 0.2511], ["H", 0.5, 0.8333, 0.2511], ["H", 0.6667, 0.6667, 0.2511], ["H", 0.6667, 0.1667, 0.2511], ["H", 0.8333, 0.5, 0.2511], ["H", 0.0, 0.8333, 0.2511], ["H", 1.0, 0.3333, 0.2511], ["Sc", 0.1654, 0.6784, 0.6346], ["Pr", 0.107, 0.2811, 0.7915], ["O", 0.2768, 0.4467, 0.8211], ["O", 0.9096, 0.8499, 0.7307], ["O", 0.4052, 0.2367, 0.7289], ["O", 0.9987, 0.0114, 0.6212], ["Pr", 0.0049, 0.6931, 0.7033], ["O", 0.8837, 0.2297, 0.7815], ["O", 0.4641, 0.0981, 0.9093], ["O", 0.8313, 0.7917, 0.8813], ["Pr", 0.4971, 0.3312, 0.776], ["O", 0.8476, 0.6837, 0.6216], ["O", 0.1728, 0.8448, 0.6206], ["Pr", 0.151, 0.6354, 0.9136], ["O", 0.5115, 0.5479, 0.9059], ["Sc", 0.8621, 0.4894, 0.945], ["O", 0.6893, 0.8588, 0.6917], ["O", 0.6887, 0.4932, 0.8075], ["O", 0.5982, 0.6819, 0.8425], ["Pr", 0.4035, 0.7926, 0.7064], ["Pr", 0.37, 0.5018, 0.6496], ["O", 0.9956, 0.5576, 0.7913], ["Pr", 0.4737, 0.041, 0.859], ["Pr", 0.4885, 0.6496, 0.7987], ["Pr", 0.8551, 0.3293, 0.8796], ["O", 0.2169, 0.8283, 0.7276], ["O", 0.7269, 0.2896, 0.6702], ["Pr", 0.8978, 0.0485, 0.7132], ["O", 0.7124, 0.8605, 0.795], ["O", 0.8532, 0.6563, 0.9628], ["O", 0.4877, 0.0129, 0.687], ["O", 0.9739, 0.3402, 0.8379], ["O", 0.3229, 0.6514, 0.6233], ["Pr", 0.1418, 0.5795, 0.8376], ["O", 0.7753, 0.6238, 0.679], ["O", 0.6514, 0.3031, 0.8578], ["O", 0.6274, 0.083, 0.8197], ["O", 0.1825, 0.3621, 0.9596], ["Pr", 0.2884, 0.3975, 0.7244], ["O", 0.7503, 0.5023, 0.9119], ["O", 0.9471, 0.5789, 0.8619], ["O", 0.1693, 0.1295, 0.9024], ["O", 0.3592, 0.1962, 0.9626], ["Pr", 0.5272, 0.3288, 0.9277], ["Pr", 0.6625, 0.0329, 0.6524], ["O", 0.2587, 0.0222, 0.8439], ["Pr", 0.3956, 0.559, 0.9451], ["O", 0.2005, 0.4922, 0.8809], ["Pr", 0.6726, 0.6703, 0.7182], ["Pr", 0.8438, 0.8457, 0.6519], ["O", 0.2554, 0.7735, 0.8709], ["O", 0.0022, 0.4806, 0.6997], ["O", 0.2139, 0.7506, 0.6717], ["Pr", 0.067, 0.8434, 0.8708], ["Pr", 0.8803, 0.6906, 0.7842], ["O", 0.064, 0.7862, 0.9172], ["Pr", 0.9264, 0.3987, 0.7463], ["Pr", 0.2189, 0.0089, 0.9345], ["O", 0.9148, 0.1079, 0.6663], ["Pr", 0.9733, 0.3409, 0.6602], ["O", 0.9284, 0.1619, 0.8864], ["Pr", 0.731, 0.471, 0.6431], ["Pr", 0.6077, 0.2153, 0.713], ["O", 0.1533, 0.3367, 0.625], ["Pr", 0.1832, 0.0273, 0.742], ["Pr", 0.2275, 0.7264, 0.7711], ["O", 0.8129, 0.2056, 0.6219], ["O", 0.3464, 0.7375, 0.811], ["Sc", 0.1223, 0.1544, 0.6494], ["O", 0.0177, 0.0046, 0.9586], ["O", 0.9784, 0.5073, 0.6254], ["O", 0.4853, 0.0154, 0.6238], ["O", 0.1987, 0.3248, 0.6781], ["O", 0.7949, 0.1159, 0.9585], ["O", 0.5467, 0.4989, 0.9626], ["Pr", 0.0006, 0.1875, 0.9328], ["O", 0.1236, 0.873, 0.7803], ["O", 0.5931, 0.9294, 0.8802], ["Pr", 0.7629, 0.7198, 0.9278], ["O", 0.7669, 0.1485, 0.7266], ["O", 0.3031, 0.1723, 0.6273], ["O", 0.5073, 0.5277, 0.7552], ["O", 0.6229, 0.7925, 0.9587], ["Pr", 0.5668, 0.9689, 0.9307], ["Pr", 0.1435, 0.2641, 0.8646], ["O", 0.1771, 0.4885, 0.7547], ["O", 0.0956, 0.1859, 0.7403], ["O", 0.6883, 0.3309, 0.9611], ["O", 0.0389, 0.1068, 0.8271], ["O", 0.3907, 0.7344, 0.9217], ["O", 0.1009, 0.9919, 0.6758], ["O", 0.954, 0.4024, 0.9215], ["O", 0.5365, 0.4831, 0.6239], ["O", 0.4046, 0.9373, 0.9645], ["O", 0.6478, 0.2548, 0.7647], ["Pr", 0.4429, 0.6865, 0.8757], ["O", 0.2573, 0.1673, 0.7848], ["Pr", 0.7187, 0.5577, 0.8587], ["Pr", 0.7789, 0.3266, 0.8126], ["Pr", 0.794, 0.9222, 0.843], ["O", 0.4348, 0.5932, 0.6952], ["O", 0.9446, 0.8227, 0.8269], ["O", 0.8449, 0.5634, 0.7392], ["Sc", 0.1397, 0.0048, 0.8127], ["Pr", 0.6619, 0.0231, 0.7757], ["Pr", 0.306, 0.9968, 0.656], ["O", 0.6708, 0.8536, 0.625], ["O", 0.4654, 0.8214, 0.7524], ["O", 0.0576, 0.5761, 0.9643]]}, "definitions": "The barrier for holes is the channel's valence edge less the insulator's, and that for electrons is the insulator's conduction edge less the channel's. By our own rule, the glass's valence edge passes over one filled level for every 20 anions, which in oxides usually puts it 0.2 to 0.7 eV under the highest, and with nitrogen can put it further. Its conduction edge passes over up to as many empty levels that are spread over fewer than ten atoms.", "run_times": ["r²SCAN and HSE06 on the channel's crystal in our DFT code (4 atoms): 11 s on 16 vCPUs (Intel Xeon).", "melt, quench and vibrations of the glass with PET-MAD, 6 runs (95 atoms): 1,530 to 3,794 s each on 4 vCPUs (AMD EPYC).", "r²SCAN relaxation of the glass in our DFT code, 6 runs (95 atoms): 206 to 412 s each on 16 vCPUs (AMD EPYC).", "levels of the glass in our DFT code, once with HSE06 and twice with dielectric-dependent PBE0, 6 runs (95 atoms): 290 to 715 s each on 16 vCPUs (AMD EPYC, Intel Xeon).", "melt and quench of the insulator on the channel with PET-MAD, 10 runs (277 atoms): 721 to 3,593 s each on 16 vCPUs (AMD EPYC, Intel Xeon).", "r²SCAN relaxation of the stack in our DFT code, 10 runs (367 atoms): 725 to 1,431 s each on 16 vCPUs (Intel Xeon)."]}